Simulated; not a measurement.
{"formula": "Hf4CuGaC2", "space_group": "P-6m2", "property": "optical response and colour of a metal", "method": {"name": "r²SCAN", "program": "dft", "known_error": "In our tests on 21 metals, its reflectance near 633 nm missed the measured one by 4 percentage points in the median, but by 19 to 28 in copper, TiN and AuAl₂, and in an earlier test by 38 in VN."}, "notes": ["The spectrum is that of independent particles, without local fields or spin–orbit coupling. The free electrons' damping isn't calculated, but taken as 0.1 eV. The transitions between bands are smeared by 0.1 eV, and their lifetimes, which would smooth peaks and dips, are left out.", "A reflectance is a flat surface's at normal incidence, and the colour is that of its mirror reflection in daylight. They and ε are means over polarisations. The film is free-standing and has that mean ε, and the sunlight is AM1.5G. The sphere is far smaller than the wavelength, and a value for a range is a mean over photon energy. The dip is the lowest clear local minimum from 390 to 750 nm, and its place is only rough.", "The lowest plasmon is taken as the first energy at which ε₁ rises through zero with an ε₂ under 2, or under 5 if that zero is sharp. The strongest peak of energy loss can lie far higher. Over 8 eV ε₁ often grazes zero, so the plasmon can be many eV wide, and another zero could have counted. Its energy hasn't been tested against measurement."], "structure": {"cell": {"a": 3.267, "c": 13.639}, "sites": [["Hf", "2g", 0, 0, 0.3362], ["Hf", "2h", "1/3", "2/3", 0.1491], ["Cu", "1a", 0, 0, 0], ["Ga", "1d", "1/3", "2/3", 0.5], ["C", "2i", "2/3", "1/3", 0.2458]], "relaxed_in": "r²SCAN", "starting_structure": "a calculated one from the Open Quantum Materials Database"}, "values": {"unscreened_plasma_energy_of_free_electrons_eV": 3.67, "least_unscreened_plasma_energy_over_polarisations_eV": 2.29, "polarisation_of_plasmon_and_onset": "across c", "lowest_plasmon_eV": 17.69, "interband_onset_eV": null, "reflectance_percent": {"450 nm": 43, "550 nm": 36, "633 nm": 51, "650 nm": 50}, "permittivity_at_633_nm": {"ε1": -0.97, "ε2": 13}, "dip_in_reflectance": {"wavelength_nm": 530, "reflectance_percent": 34}, "interband_ε2": {"0.5 eV": 42, "0.75 eV": 41, "1 eV": 42, "1.25 eV": 32, "1.5 eV": 20, "2 eV": 13, "3 eV": 11, "5 eV": 7.9}, "plasmonic_quality_−ε1/ε2_at_633_nm": 0.07, "colour_CIELAB": {"L*": 70, "a*": 13, "b*": -1, "C*": 13}, "sunlight_absorbed_by_an_opaque_piece_percent": 46, "daylight_through_a_10_nm_film_percent": 40, "width_of_hyperbolic_range_eV": 0.0, "absorption_of_a_small_sphere_in_water_um2_per_um3": {"400 to 700 nm": 17, "700 to 1350 nm": 6.3}, "mean_interband_ε2_from_800_to_2500_nm": 35}, "ground_state": {"method": "r²SCAN", "program": "dft", "energy_above_hull_meV_per_atom": 114, "magnetic_order": "none"}, "notes_on_the_results": {"notes": ["The free electrons' plasma energy is 3.67 eV (4.2 across c and 2.3 along c). The plasmon is given for light polarised across c, where the crystal conducts best. That polarisation's ε₁ first rises through zero at 0.68 eV, but with an ε₂ of 38 that is too damped to count as a plasmon. The lowest zero that is sharp, or has little loss, is the plasmon at 17.69 eV.", "Up to 8 eV, the mean ε₂ of the transitions between bands has a local peak of 13 at 2.7 eV. For light polarised across c, the ε₂ of the transitions between bands is already over 1 at 0.3 eV, the lowest energy that is looked at, so no onset is given. A clear window, in which it stays under 1 just above the plasmon, is looked for only where the plasmon lies under 5 eV.", "At 633 nm, by axis, ε is −4.7 + 14i across c and 6.5 + 13i along c. Depending on the polarisation, it reflects 56% across c and 40% along c, a contrast of 15 points by the unrounded values.", "Between 0.5 and 5 eV, a small sphere of it in water absorbs with its most prominent peak at 2.18 eV, where its cross-section for each volume is 22 μm² per μm³ and ε is −0.78 + 8.1i for the polarisation that absorbs most. By 5 eV that cross-section has risen further, to 50. The sphere's plasmon needs ε₁ near −3.5 and a small ε₂.", "From 5.19 eV to 6.84 eV, ε₁ is negative for one polarisation and positive for another, and that is the widest of several such stretches. But to count as hyperbolic it has to be larger in size than ε₂ in both, and no such range is 0.05 eV wide. Within that stretch it comes nearest at 6.43 eV, where ε is −0.85 + 6.1i across c and 1.2 + 8.6i along c."]}, "run_times": {"this_property": ["r²SCAN single point with independent-particle optics (8 atoms, 676 k-points, 132 bands, k·p interpolation between the k-points): 1.9 min on 4 vCPUs (Intel Xeon)."]}}